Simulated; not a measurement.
{"formula": "Ba3Pt8Ga", "space_group": "R3m", "property": "relaxed structure and formation energy", "method": {"name": "r²SCAN", "program": "our DFT code", "known_error": "On alloys and other crystals with few anions or none in our tests, it missed measured formation enthalpies by 0.05 eV per atom and volumes by 1.5% on average. Its competing phases and elements may have used any of our builds. Put on one zero, their energies agreed within 0.13 meV per atom in nine of ten, but about one magnetic run in fifty ended in another state."}, "notes": ["The values with spin–orbit coupling rest on a further run, with no atom moved. All the others leave it out. In our tests on six compounds, our DFT code and VASP differed by 0.01 eV per atom on average in the coupling's effect on the formation energy.", "The hull is built from a list of measured and predicted phases of these elements, in the same method. Most of those were relaxed by a learned potential and then loosely by DFT, which in a few left the potential's cell as it was.", "In our tests the cohesive energies of 22 transition metals missed by 0.4 eV per atom on average, and a compound carries its elements' errors in proportion.", "The states at the Fermi level are averaged over about 0.1 eV.", "A label such as Ba1 counts that element's sites, in the structure's order.", "The formation energy is relative to bcc Ba, fcc Pt and α-Ga.", "Our list of phases has no other structure of this formula, so none was compared."], "caution": "Some of these results are doubtful; see the notes after them.", "structure": {"cell": {"a": 5.625, "c": 27.075}, "sites": [["Ba", "3a", 0, 0, 0], ["Ba", "3a", 0, 0, 0.13], ["Ba", "3a", 0, 0, 0.5158], ["Pt", "3a", 0, 0, 0.3152], ["Pt", "3a", 0, 0, 0.8171], ["Pt", "9b", 0.1665, 0.8335, 0.9015], ["Pt", "9b", 0.1664, 0.8336, 0.399], ["Ga", "3a", 0, 0, 0.6569]], "relaxed_in": "r²SCAN", "before_relaxation": {"source": "a guess, made by putting other elements into a known structure and scaling its cell", "space_group": "R3m", "cell": {"a": 5.624, "c": 27.467}, "sites": [["Ba", "3a", 0, 0, 0], ["Ba", "3a", 0, 0, 0.1268], ["Ba", "3a", 0, 0, 0.5051], ["Pt", "3a", 0, 0, 0.3141], ["Pt", "3a", 0, 0, 0.8148], ["Pt", "9b", 0.1667, 0.8333, 0.8993], ["Pt", "9b", 0.1681, 0.8319, 0.3965], ["Ga", "3a", 0, 0, 0.6281]]}}, "values": {"formation_energy_eV_per_atom": -0.717, "energy_above_hull_meV_per_atom": 95, "cohesive_energy_eV_per_atom": 5.25, "band_gap_eV": 0.0, "states_at_fermi_level_per_eV_per_atom": 0.31, "unenhanced_sommerfeld_coefficient_mJ_per_K2_per_mol_of_atoms": 0.74, "density_g_per_cm3": 13.71, "volume_Å3_per_atom": 20.61, "magnetic_order": "none", "formation_energy_with_spin_orbit_eV_per_atom": -0.668, "band_gap_with_spin_orbit_eV": 0.0, "states_at_fermi_level_with_spin_orbit_per_eV_per_atom": 0.32, "dimensions_of_bonding": 3, "is_polar": true, "nearest_neighbours_Å": {"Pt–Ga": 2.61, "Pt–Pt": 2.72, "Ba–Pt": 3.12}, "neighbours": {"Ba1": "12 Pt (3 at 3.12, 3 at 3.28 and 6 at 3.33 Å), 3 Ga at 3.26 Å and 1 Ba at 3.52 Å", "Ba2": "12 Pt (3 at 3.27, 3 at 3.29 and 6 at 3.31 Å) and 4 Ba (1 at 3.52 and 3 at 3.54 Å)", "Ba3": "12 Pt (6 at 3.15, 3 at 3.36 and 3 at 3.56 Å), 3 Ba at 3.54 Å and 1 Ga at 3.82 Å", "Pt1": "6 Pt (3 at 2.72 and 3 at 2.79 Å), 3 Ga at 3.26 Å and 3 Ba at 3.28 Å", "Pt2": "6 Pt (3 at 2.80 and 3 at 2.81 Å) and 6 Ba (3 at 3.29 and 3 at 3.36 Å) [icosahedron]", "Pt3": "6 Pt at 2.72 to 2.82 Å and 4 Ba (1 at 3.12, 2 at 3.15 and 1 at 3.27 Å)", "Pt4": "1 Ga at 2.61 Å, 6 Pt (1 at 2.79, 3 at 2.81 and 2 at 2.82 Å) and 5 Ba (2 at 3.31, 2 at 3.33 and 1 at 3.56 Å) [icosahedron]", "Ga": "6 Pt (3 at 2.61 and 3 at 3.26 Å) and 4 Ba (3 at 3.26 and 1 at 3.82 Å) [6 more Pt at 3.70 Å]"}, "lowest_mixture_of_other_formulas": [{"formula": "BaPt2", "space_group": "Fd-3m", "share_of_atoms": 0.5, "formation_energy_eV_per_atom": -0.863, "structure_is_from": "the Materials Project"}, {"formula": "BaPt4Ga", "space_group": "P6/mmm", "share_of_atoms": 0.5, "formation_energy_eV_per_atom": -0.76, "structure_is_from": "our own calculations"}], "energy_above_that_mixture_meV_per_atom": 95}, "notes_on_the_results": {"notes": ["DFT reaches this structure both by itself and after a learned potential has taken the relaxation's first steps. No distortion of lower symmetry was looked for, except any that an order of spins or orbitals brings, so the crystal may be unstable against one.", "The crystal's relaxation moved far from the starting structure.", "No lower state came from starting with parallel spins."]}, "run_times": {"relaxation_and_ground_state": ["The learned potential PET-MAD, first guess at the structure, which DFT may not use (12 atoms): 17 s on 4 vCPUs (AMD EPYC).", "Our DFT code, r²SCAN single point, 6 runs (12 atoms): from 18 s (32 k-points, spin-polarised) to 51 s (392 k-points) on 4 vCPUs (Intel Xeon), summing to 3.2 min.", "Our DFT code, r²SCAN relaxation (12 atoms, 196 k-points, 5 steps): 28 s on 16 vCPUs (Intel Xeon).", "Our DFT code, r²SCAN relaxation (12 atoms, 64 k-points, 7 steps): 13 s on 4 vCPUs (AMD EPYC).", "Our DFT code, r²SCAN single point with band energies (12 atoms, 196 k-points, bands at 98 k-points): 31 s on 16 vCPUs (Intel Xeon).", "Our DFT code, r²SCAN single point with density of states (12 atoms, 108 k-points, 864-point k-mesh for the density of states): 11 s on 16 vCPUs (AMD EPYC).", "Our DFT code, r²SCAN+SOC single point with density of states (12 atoms, 108 k-points, 864-point k-mesh for the density of states): 38 s on 16 vCPUs (AMD EPYC).", "Together these used 44 vCPU-minutes."]}}